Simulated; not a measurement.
{"formula": "CaMn3O(PO4)3", "space_group": "P2_1/m", "property": "Bader charges", "method": {"name": "r²SCAN+U (U = 1.7 eV on Mn), with Bader's analysis of the density", "program": "our DFT code", "known_error": "In our tests on over 100 crystals, our DFT code's and VASP's mean charges of an element differed by 0.01 e in the median, and by about 0.3 e at most, in perchlorates, where our DFT code's match a calculation with all the electrons."}, "notes": ["Sites are numbered by element in the order of the structure's list, and are given only where an element's atoms differ by 0.05 e or more.", "A Bader charge is not an oxidation state: in a salt it's usually smaller, and in an alloy it also counts how the atoms share the space.", "Our own script averages the atoms' charges, and gives any maximum of the density on a bond between two like atoms of a non-metal or metalloid to those atoms.", "The remaining notes are on the crystal's structure and ground state.", "In our tests on oxides, the gap in r²SCAN with a U missed measured ones by 0.5 eV on average, and was about as often too wide as too narrow.", "r²SCAN+U can choose the wrong magnetic order, or give one to a crystal that really has none."], "caution": "The crystal's structure or ground state is in some doubt; see the notes after the results.", "structure": {"cell": {"a": 7.357, "b": 6.221, "c": 10.271, "beta": 98.58}, "sites": [["Ca", "2e", 0.3386, 0.25, 0.8063], ["Mn", "2a", 0, 0, 0], ["Mn", "2e", 0.3223, 0.25, 0.226], ["Mn", "2e", 0.7662, 0.25, 0.4222], ["P", "2e", 0.2253, 0.25, 0.4947], ["P", "2e", 0.6748, 0.25, 0.1024], ["P", "2e", 0.7645, 0.25, 0.7466], ["O", "2e", 0.0484, 0.25, 0.3988], ["O", "2e", 0.1145, 0.25, 0.0902], ["O", "2e", 0.39, 0.25, 0.4176], ["O", "2e", 0.4907, 0.25, 0.018], ["O", "2e", 0.6312, 0.25, 0.2463], ["O", "2e", 0.8133, 0.25, 0.6084], ["O", "2e", 0.9408, 0.25, 0.8465], ["O", "4f", 0.212, 0.5462, 0.9122], ["O", "4f", 0.2457, 0.0586, 0.594], ["O", "4f", 0.3571, 0.5566, 0.2264]], "relaxed_in": "r²SCAN+U (U = 1.7 eV on Mn)", "starting_structure": "a calculated one from the Materials Project"}, "values": {"mean_charges_e": {"Ca": 1.69, "Mn": 1.92, "P": 3.88, "O": -1.47}, "charges_of_unlike_sites_e": {"Mn1": 1.9, "Mn2": 1.91, "Mn3": 1.96, "O1": -1.54, "O2": -1.14, "O3": -1.47, "O4": -1.54, "O5": -1.47, "O6": -1.49, "O7": -1.55, "O8": -1.5, "O9": -1.47, "O10": -1.48}, "mean_basin_volumes_Å3": {"Ca": 12.2, "Mn": 8.4, "P": 2.8, "O": 14.4}}, "ground_state": {"method": "r²SCAN+U", "program": "our DFT code", "energy_above_hull_meV_per_atom": 3, "magnetic_order": "ferromagnetic", "kind_of_order_is_decided_in_this_method": false}, "notes_on_the_results": {"notes": ["The remaining notes are on the crystal's structure and ground state.", "The magnetic order is undecided, since the lowest states are too close to rank with confidence.", "The gap depends on the order: in r²SCAN+U and on the same k-points, another state, with opposed spins and no net moment, has a gap that is 0.06 eV wider."]}, "run_times": {"this_property": ["Our DFT code, r²SCAN+U single point with Bader charges (40 atoms, 96 k-points, spin-polarised): 1.9 min on 16 vCPUs (AMD EPYC)."]}}